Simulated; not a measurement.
{"formula": "Th2PtP2", "space_group": "P6_3/mmc", "property": "Bader charges", "method": {"name": "r²SCAN, with Bader's analysis of the density", "program": "our DFT code", "known_error": "In our tests on over 100 crystals, our DFT code's and VASP's mean charges of an element differed by 0.01 e in the median, and by about 0.3 e at most, in perchlorates, where our DFT code's match a calculation with all the electrons."}, "notes": ["Sites are numbered by element in the order of the structure's list, and are given only where an element's atoms differ by 0.05 e or more.", "A Bader charge is not an oxidation state: in a salt it's usually smaller, and in an alloy it also counts how the atoms share the space.", "Our own script averages the atoms' charges, and gives any maximum of the density on a bond between two like atoms of a non-metal or metalloid to those atoms.", "Electrons between the atoms, as in an electride, count as an atom's unless the density has a maximum there.", "The values leave out spin–orbit coupling."], "values": {"mean_charges_e": {"Th": 1.89, "Pt": -1.09, "P": -1.35}, "charges_of_unlike_sites_e": {"P1": -1.89, "P2": -0.81}, "mean_basin_volumes_Å3": {"Th": 22.1, "Pt": 21.4, "P": 22.7}}, "structure": {"cell": {"a": 4.169, "c": 14.766}, "sites": [["Th", "4f", "1/3", "2/3", 0.6115], ["Pt", "2b", 0, 0, 0.25], ["P", "2a", 0, 0, 0], ["P", "2c", "1/3", "2/3", 0.25]], "relaxed_in": "r²SCAN", "starting_structure": "a calculated one from the Alexandria database"}, "ground_state": {"method": "r²SCAN", "program": "our DFT code", "energy_above_hull_meV_per_atom": 0, "magnetic_order": "none"}, "run_times": {"this_property": ["Our DFT code, r²SCAN single point with Bader charges (10 atoms, 576 k-points): 34 s on 4 vCPUs (Intel Xeon)."]}}